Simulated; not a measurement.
{"formula": "AgCuIn2Te4", "space_group": "I-42m", "property": "effective masses", "method": {"name": "r²SCAN+rVV10 without spin–orbit coupling or phonons, as the bare bands' conductivity masses, averaged over each edge's carriers at 300 K", "program": "The DFT code and BoltzTraP2 26.3.1"}, "notes": ["A carrier's mass is the harmonic mean over directions.", "The distance to the next band is the least at one k-point, among the states within 0.1 eV of the edge.", "A density-of-states mass gives the effective density of states at 300 K, and can lie under the conductivity mass where a band isn't parabolic.", "Spin–orbit coupling on its heavy atoms can change the masses markedly.", "Spin–orbit coupling splits a degenerate valence top, and can make the holes' density-of-states mass lighter.", "The remaining notes are on the crystal's structure and ground state.", "The ground state's two gaps alone don't show whether spin–orbit coupling has inverted the bands.", "r²SCAN+rVV10 puts Cu's and Ag's filled d levels too high, so such a compound's gap is typically 0.6 to 1.1 eV too narrow, and can close.", "With spin–orbit coupling a gap in r²SCAN+rVV10 is usually too narrow, unless the bands are inverted, so it needn't be nearer the real one than the gap without."], "caution": "Some of these results are doubtful; see the notes after them.", "structure": {"cell": {"a": 6.332, "c": 12.583}, "sites": [["Ag", "2a", 0, 0, 0], ["Cu", "2b", 0, 0, 0.5], ["In", "4d", 0, 0.5, 0.25], ["Te", "8i", 0.2365, 0.2365, 0.3855]], "relaxed_in": "r²SCAN+rVV10", "starting_structure": "a calculated one from the Alexandria database"}, "values": {"electron_mass_mₑ": 0.055, "electron_masses_by_direction_mₑ": {"in the ab plane": 0.055, "along c": 0.056}, "electron_density_of_states_mass_mₑ": 0.046, "effective_density_of_conduction_states_at_300_K_per_cm3": 2.5e+17, "conduction_bottom_at": "Γ", "distance_to_the_next_conduction_band_eV": 1.52, "hole_mass_mₑ": 0.48, "hole_masses_by_direction_mₑ": {"in the ab plane": 0.48, "along c": 0.48}, "hole_density_of_states_mass_mₑ": 1.1, "effective_density_of_valence_states_at_300_K_per_cm3": 2.8e+19, "valence_top_at": "Γ", "distance_to_the_next_valence_band_eV": 0.0}, "ground_state": {"method": "r²SCAN+rVV10", "program": "dft", "energy_above_hull_meV_per_atom": 4, "magnetic_order": "none"}, "notes_on_the_results": {"notes": ["Two bands meet at the valence top.", "The gap of these bands, 0.24 eV, is well under HSE06's with spin–orbit coupling, 0.48, so a light band's mass is probably too light."], "on_the_method": {"known_error": "These bands' gap is far from HSE06's, which our tests don't cover, and a light band's mass can then be off by a factor of two or more."}}, "run_times": {"this_property": ["r²SCAN+rVV10 single point with band energies, 2 runs (8 atoms, 5×5×5 k-mesh): 11 s (bands at 1 k-point) and 16 s (bands at 27 k-points) on 4 vCPUs (AMD EPYC).", "r²SCAN+rVV10 single point with band energies, 5 runs (8 atoms, 5×5×5 k-mesh): from 12 s (bands at 115 k-points) to 18 s (bands at 320 k-points) on 16 vCPUs (AMD EPYC), summing to 80 s.", "BoltzTraP2, band interpolation and Boltzmann transport (8 atoms, 4 bands, 610 irreducible k-points): 11 s on 4 vCPUs (Intel Xeon).", "Together these used 24 vCPU-minutes."]}}